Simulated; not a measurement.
{"formula": "HfPdAu", "space_group": "P4/nmm", "property": "relaxed structure and formation energy", "method": {"name": "r²SCAN", "program": "our DFT code", "known_error": "On alloys and other crystals with few anions or none in our tests, it missed measured formation enthalpies by 0.05 eV per atom and volumes by 1.5% on average. Its competing phases and elements may have used one too. Put on one zero, their energies agreed within 0.13 meV per atom in nine of ten, but about one magnetic run in fifty ended in another state."}, "notes": ["A learned potential took the relaxation's first steps, and DFT finished it. No distortion of lower symmetry was looked for, except any that an order of spins or orbitals brings, so the crystal may be unstable against one.", "The values with spin–orbit coupling rest on a further run, with no atom moved. All the others leave it out. In our tests on six compounds, our DFT code and VASP differed by 0.01 eV per atom on average in the coupling's effect on the formation energy.", "The hull is built from a list of measured and predicted phases of these elements, in the same method. Most of those were relaxed by a learned potential and then loosely by DFT, which in a few left the potential's cell as it was.", "In our tests the cohesive energies of 22 transition metals missed by 0.4 eV per atom on average, and a compound carries its elements' errors in proportion.", "The states at the Fermi level are averaged over about 0.1 eV."], "values": {"formation_energy_eV_per_atom": -0.788, "energy_above_hull_meV_per_atom": 19, "cohesive_energy_eV_per_atom": 5.42, "band_gap_eV": 0.0, "states_at_fermi_level_per_eV_per_atom": 0.31, "unenhanced_sommerfeld_coefficient_mJ_per_K2_per_mol_of_atoms": 0.74, "density_g_per_cm3": 15.18, "volume_Å3_per_atom": 17.57, "magnetic_order": "none", "formation_energy_with_spin_orbit_eV_per_atom": -0.806, "band_gap_with_spin_orbit_eV": 0.0, "states_at_fermi_level_with_spin_orbit_per_eV_per_atom": 0.32, "dimensions_of_bonding": 3, "is_polar": false, "nearest_neighbours_Å": {"Hf–Pd": 2.8, "Pd–Au": 2.82}, "neighbours": {"Hf": "5 Pd (4 at 2.80 and 1 at 2.81 Å), 5 Au (4 at 2.89 and 1 at 3.02 Å) and 4 Hf at 3.49 Å", "Pd": "5 Hf (4 at 2.80 and 1 at 2.81 Å), 1 Au at 2.82 Å and 4 Pd at 2.89 Å", "Au": "1 Pd at 2.82 Å, 5 Hf (4 at 2.89 and 1 at 3.02 Å) and 4 Au at 2.90 Å"}, "lowest_mixture_of_other_formulas": [{"formula": "Hf2PdAu3", "space_group": "P4mm", "share_of_atoms": 0.5, "formation_energy_eV_per_atom": -0.725, "structure_is_from": "OQMD"}, {"formula": "Hf2Pd3Au", "space_group": "P4mm", "share_of_atoms": 0.5, "formation_energy_eV_per_atom": -0.825, "structure_is_from": "OQMD"}], "energy_above_that_mixture_meV_per_atom": -14}, "structure": {"origin_choice": 2, "cell": {"a": 3.491, "c": 8.649}, "sites": [["Hf", "2c", 0.25, 0.25, 0.2388], ["Pd", "2c", 0.25, 0.25, 0.9135], ["Au", "2c", 0.25, 0.25, 0.588]], "relaxed_in": "r²SCAN", "before_relaxation": {"source": "a calculated one from the Open Quantum Materials Database", "space_group": "P4/nmm", "origin_choice": 2, "cell": {"a": 3.515, "c": 8.705}, "sites": [["Hf", "2c", 0.25, 0.25, 0.2385], ["Pd", "2c", 0.25, 0.25, 0.9126], ["Au", "2c", 0.25, 0.25, 0.588]]}}, "notes_on_the_results": {"notes": ["The formation energy is relative to hcp Hf, fcc Pd (ferromagnetic in r²SCAN, unlike the real metal; the moments lower it by about 10 meV per atom) and fcc Au.", "The crystal lies 19 meV per atom above another structure of this formula, one from OQMD in space group I4mm. That structure has a formation energy of −0.807 eV per atom and 17.6 Å³ per atom, and is listed with 3 atoms in its primitive cell. On its own mesh of k-points, that structure's gap is zero in r²SCAN.", "No lower state came from starting with parallel spins."]}, "run_times": {"relaxation_and_ground_state": ["The learned potential PET-MAD, first guess at the structure, which DFT may not use (6 atoms): 16 s on 4 vCPUs (AMD EPYC).", "Our DFT code, r²SCAN single point, 5 runs (6 atoms): from 9 s (100 k-points, spin-polarised) to 19 s (784 k-points) on 4 vCPUs (AMD EPYC), summing to 62 s.", "Our DFT code, r²SCAN relaxation (6 atoms, 384 k-points, 5 steps): 16 s on 4 vCPUs (AMD EPYC).", "Our DFT code, r²SCAN single point with band energies (6 atoms, 384 k-points, bands at 205 k-points): 19 s on 4 vCPUs (AMD EPYC).", "Our DFT code, r²SCAN single point with density of states (6 atoms, 216 k-points, 1,728-point k-mesh for the density of states): 18 s on 4 vCPUs (AMD EPYC).", "Our DFT code, r²SCAN+SOC single point with density of states (6 atoms, 216 k-points, 1,728-point k-mesh for the density of states): 18 s on 16 vCPUs (AMD EPYC).", "Together these used 14 vCPU-minutes."]}}